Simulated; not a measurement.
{"formula": "MnPd", "space_group": "P4/mmm", "property": "relaxed structure and ground state", "method": {"name": "r²SCAN+D3", "program": "dft", "in_general": "The crystal is relaxed with density functional theory in a plane-wave PAW code, using r²SCAN+D3, with spin. That is r²SCAN, a meta-GGA functional, with the D3(BJ) correction for dispersion forces. DFT starts from a learned potential's guess (PET-MAD or PET-OMat) where that lies near the starting structure, and from the starting structure too where the guess goes far. A few collinear magnetic orders are tried wherever a moment survives, and the relaxation keeps the starting symmetry unless such an order lowers it. All this is at 0 K, for perfectly ordered crystals, without zero-point energy, spin–orbit coupling or a Hubbard U. D3 adds an attraction between pairs of atoms, whose strength goes by their elements and their numbers of neighbours. It is used with Becke–Johnson damping and without its three-body term. D4 has one, but its pair terms differ too, since they depend on charges and have other fitted numbers. In the binding between layers, chains or molecules, that difference outweighed the triples in about half of 38 crystals that we compared. For some elements the pairs' strength can change abruptly with the number of neighbours, which put steps of up to 75 meV per atom in the energies of their measured crystals as we scaled the cells. Such steps turned up with Cr, Mn, Fe, Co, Ni, Ge, Mo, Tc, Ru, Pd, In, Sn, W, Re, Tl and Pb, though seldom with some of them.", "caveats": ["In our tests, without D3, r²SCAN made most magnetic metals' net moments too large, a few by over half. A weak moment can be several times too large, and even a large one may not be real."]}, "notes": ["In our tests, without D3, r²SCAN made most magnetic metals' net moments too large, a few by over half. A weak moment can be several times too large, and even a large one may not be real.", "The dispersion term of r²SCAN+D3 can change abruptly with an atom's number of neighbours. As we scaled measured crystals' cells, this put steps of up to 75 meV per atom in the energies of some with Mn, and of up to 2 meV per atom in the energies of some with Pd. We didn't check this crystal or its elements' references for such a step. One could make its cell and energy wrong."], "values": {"volume_Å3_per_atom": 14.45, "density_g_per_cm3": 9.27, "formation_energy_eV_per_atom": -0.538, "band_gap_eV": 0.0, "magnetic_order": "antiferromagnetic", "net_spin_moment_μB_per_formula_unit": 0.0, "largest_atomic_spin_moment_μB": 4.09}, "structure": {"cell": {"a": 2.829, "c": 3.612}, "sites": [["Mn", "1a", 0, 0, 0], ["Pd", "1d", 0.5, 0.5, 0.5]], "relaxed_in": "r²SCAN+D3", "starting_structure": "a calculated one from the Materials Project", "before_relaxation": {"space_group": "Pm-3m", "cell": {"a": 3.11}, "sites": [["Mn", "1a", 0, 0, 0], ["Pd", "1b", 0.5, 0.5, 0.5]]}}, "measured": ["Measured at an unlisted temperature: a = 2.877 Å and c = 3.585 Å (Philosophical Magazine, Serie 8 16, 1063, 1967; COD 1522067). The relaxed volume is 2.6% smaller."], "notes_on_the_results": {"notes": ["Relaxed MnPd: space group P4/mmm, 2 atoms in the primitive cell, 14.45 Å³ per atom, 9.27 g/cm³", "The crystal began in space group Pm-3m with 2 atoms in the primitive cell, and lost some of that symmetry.", "Neighbours: Mn has 8 Pd at 2.70 Å and 4 Mn at 2.83 Å [cuboctahedron]. Pd has 8 Mn at 2.70 Å and 4 Pd at 2.83 Å [cuboctahedron].", "Formation energy: −0.538 eV per atom, from antiferromagnetic δ-Mn (space group Im-3m, not its usual form) and fcc Pd (space group Fm-3m, ferromagnetic in r²SCAN+D3, unlike the real metal; the moments lower it by about 10 meV per atom).", "Magnetism: antiferromagnetic, with no net moment. Spins are opposed in all of the Mn–Mn pairs at 2.83 Å and in none at 3.61 Å. The spins form alternating (110) layers, 2.0 Å apart. The moments within atomic spheres, whose radii are about 0.4 of each atom's shortest bond and so grow with it, are Mn ±4.09 μB.", "This is the lowest state found from six collinear starts. On the structure relaxed from parallel spins, rougher runs with fewer k-points give the states these energies in meV per Mn, by the share of Mn–Mn pairs that are opposed: all at 3.10 Å, −8.9; parallel, 0; this order (2/3 at 3.10 Å), +6.0; half at 3.10 Å, +8.7. With each relaxed and with the full k-points, this state lies 180 meV per Mn below parallel spins. The order that is lowest in the list ends 167 meV per Mn above this one. The list leaves out further states, from +17.2 up.", "This order ends lower than in the list, after a relaxation that strains the crystal by up to 15.4%.", "Band gap (r²SCAN+D3): none, so it is a metal. Its electrons could fill whole bands, but these overlap the next by at least 1.79 eV. The density of states at the Fermi level, averaged over about 0.1 eV, is 0.11 per eV per atom."]}, "run_times": {"this_calculation": ["r²SCAN+D3 single point, 8 runs (spin-polarised): from 3 s (2 atoms, 500 k-points) to 25 s (8 atoms, 512 k-points, light settings) on 4 vCPUs, summing to 82 s.", "r²SCAN+D3 relaxation, 4 runs (spin-polarised): from 16 s (2 atoms, 6,750 k-points, 4 steps) to 55 s (4 atoms, 576 k-points, 10 steps) on 4 vCPUs, summing to 2.0 min.", "r²SCAN+D3 relaxation, 2 runs (4 atoms, spin-polarised): 31 s (15×15×15 k-mesh, 6 steps) and 34 s (3,600 k-points, 5 steps) on 16 vCPUs (Intel Xeon).", "r²SCAN+D3 single point with band energies (4 atoms, 3,600 k-points, bands at 328 k-points, spin-polarised): 17 s on 16 vCPUs (Intel Xeon).", "s-dftd3, D3 dispersion energies at several volumes (4 atoms): 1 s on 4 vCPUs (AMD EPYC).", "Together these used 36 vCPU-minutes."]}}